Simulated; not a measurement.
{"formula": "KCl", "space_group": "Fm-3m", "property": "the electronic and static permittivities, Born charges and optical vibrations at Γ", "method": {"name": "the dielectric response, starting from the crystal as relaxed in HSEsol", "program": "our DFT code", "run_in": "HSEsol", "as_run": ["Our DFT code calculated the response to a field and the vibrations at Γ by perturbation theory in HSEsol, for the relaxed crystal."], "by_quantity": ["birefringence: HSEsol, of the electrons alone, at long wavelengths; in size", "refractive index: HSEsol, of the electrons alone, at long wavelengths"], "in_general": "Perturbation theory gives the electronic permittivity and, except in most magnets, the Born charges. Where it can't take the ground state's functional, another stands in. Harmonic vibrations give the ions' part. Against measurements, r²SCAN's electronic permittivity was typically 5% off (HSE06's 2%), at worst 31% high or 66% low, and the top frequency 3%. Across 120 crystals, r²SCAN's static permittivity was typically 4% off below 20, and 21% above. Our DFT code gives the electrons' response and force constants. A repeat uses VASP. Our own scripts take slopes where runs give only forces or Berry phases, impose symmetry and sum rules, find the modes, and apply Gonze and Lee's formulas."}, "notes": ["Our DFT code calculated the response to a field and the vibrations at Γ by perturbation theory in HSEsol, for the relaxed crystal."], "structure": {"cell": {"a": 6.24}, "sites": [["K", "4a", 0, 0, 0], ["Cl", "4b", 0.5, 0.5, 0.5]], "relaxed_in": "HSEsol", "starting_structure": "a measured one from the Crystallography Open Database"}, "values": {"electronic_permittivity": 2.27, "static_permittivity": 5.0, "refractive_index": 1.505, "birefringence": 0, "lowest_optical_vibration_at_Γ_in_cm⁻¹": 141, "highest_vibration_at_Γ_without_the_longitudinal_shift_in_cm⁻¹": 141, "highest_vibration_at_Γ_with_the_longitudinal_shift_in_cm⁻¹": 210}, "notes_on_the_results": {"notes": ["Electronic permittivity ε∞, with the ions held: 2.27. Well below the gap and above the vibrations, the mean gives a refractive index of 1.505.", "Born charges in e, as means over directions: K +1.12, Cl −1.12.", "Static permittivity, with the ions free and the cell held: 4.99. The ions' part comes from the vibration at 141 cm⁻¹, whose kinetic energy is 52% Cl and 48% K.", "Optical vibrations at Γ, without the longitudinal shift, in cm⁻¹: 141* (×3). Those marked * are infrared-active. With the field that a long polar wave brings, the highest frequency in any direction is 210 cm⁻¹."]}, "run_times": {"this_calculation": ["Our DFT code, HSEsol DFPT Γ-point phonons with their ground state (2 atoms, 5×5×5 k-mesh): 28 s on 16 vCPUs (Intel Xeon).", "Our DFT code, HSEsol single point (2 atoms, 4×4×4 k-mesh): 2 s on 16 vCPUs (Intel Xeon).", "Our DFT code, HSEsol DFPT permittivity and Born charges with their ground state (2 atoms, 4×4×4 k-mesh, 4×4×4 k-mesh for the field's response in a reduced basis, 3×3×3 k-mesh for the exact exchange in that response): 20 s on 16 vCPUs (Intel Xeon).", "Together these used 13 vCPU-minutes."]}}